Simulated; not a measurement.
{"formula": "SiP", "space_group": "Cmc2_1", "property": "the gap in a hybrid made for molecules, with unscreened exchange at long range", "method": {"name": "a long-range corrected hybrid, starting from the crystal as relaxed in r²SCAN+rVV10", "program": "dft", "settings": {"hybrid": "LC-wPBE"}, "run_in": "LC-ωPBE", "as_run": ["The DFT code calculated the crystal as relaxed in r²SCAN+rVV10, with no atom moved, in LC-ωPBE, which has no exact exchange at short range and 100% at long range, on PBE."], "in_general": "CAM-B3LYP (Yanai et al., 2004) and LC-ωPBE (Vydrov and Scuseria, 2006) lack a crystal's screening. Spin–orbit coupling and zero-point motion are left out. Allowing for those, in our tests CAM-B3LYP's gaps were 1 to 3 eV too wide in semiconductors and main-group oxides, and LC-ωPBE's 4 to 5, reaching 5 and 7 with partly filled d shells. CAM-B3LYP was within about 1 eV in alkali halides and alkaline-earth fluorides. The DFT code gives the levels and the moments. Our own scripts find the band edges, taking levels between the k-mesh's points from a like hybrid of shorter range."}, "notes": ["The DFT code calculated the crystal as relaxed in r²SCAN+rVV10, with no atom moved, in LC-ωPBE, which has no exact exchange at short range and 100% at long range, on PBE."], "values": {"band_gap_by_LC-ωPBE_in_eV": 6.27}, "structure": {"cell": {"a": 3.518, "b": 20.508, "c": 13.827}, "sites": [["Si", "4a", 0, 0.0599, 0], ["Si", "4a", 0, 0.1707, 0.0416], ["Si", "4a", 0, 0.2021, 0.6129], ["Si", "4a", 0, 0.205, 0.4438], ["Si", "4a", 0, 0.4326, 0.9288], ["Si", "4a", 0, 0.4356, 0.0981], ["P", "4a", 0, 0.0004, 0.6401], ["P", "4a", 0, 0.1138, 0.3521], ["P", "4a", 0, 0.2311, 0.9018], ["P", "4a", 0, 0.3106, 0.6423], ["P", "4a", 0, 0.3444, 0.1897], ["P", "4a", 0, 0.4589, 0.3993]], "relaxed_in": "r²SCAN+rVV10", "starting_structure": "a measured one from the Crystallography Open Database"}, "notes_on_the_results": {"notes": ["Band gap (LC-ωPBE): 6.27 eV, indirect, from Γ to a point near k = (0.36, 0.93, 0). The least direct gap is 6.41 eV, at a point near k = (0, 0.28, 0). r²SCAN+rVV10's own gap is 1.41 eV, from a point near k = (0.07, 0.11, 0) to a point near k = (0.36, 0.93, 0), and its least direct gap is 1.56 eV. Here k is in the reciprocal axes of the conventional cell."]}, "run_times": {"this_calculation": ["LC-ωPBE single point (24 atoms, 40 k-points): 2.1 min on 32 vCPUs (Intel Xeon).", "The DFT code, double-range-separated hybrid single point with band energies (24 atoms, 40 k-points, bands at 8 k-points): 4.6 min on 32 vCPUs (AMD EPYC).", "Together these used 3.6 vCPU-hours."]}}